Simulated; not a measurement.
{"formula": "RbCa2Br5", "space_group": "Immm", "property": "refractive index and optical absorption", "method": {"name": "r²SCAN+rVV10 by independent particles, moved to HSE06's gap, without excitons, local fields, phonons or spin–orbit coupling", "program": "dft", "known_error": "In our tests on 54 crystals with direct gaps over 1.2 eV, it missed the refractive index measured below the gap by 3% on average, while Abbe numbers were about a quarter too high, and absorption near the edge was often only half the measured."}, "notes": ["The onsets rest on HSE06's gap, which is too narrow in such halides, and leave out excitons, which lower a real edge and so take back part of that error. In our tests on five, that gap lay from 1.5 eV under the measured edge of absorption to 0.3 above it.", "The remaining notes are on the crystal's structure and ground state.", "The gap of a halide in r²SCAN+rVV10 is typically 25 to 35% too narrow, by our tests."], "caution": "Some of these results are doubtful; see the notes after them.", "values": {"refractive_index_at_long_wavelengths": 1.8, "electronic_permittivity": 3.24, "refractive_index_at_589_nm": 1.84, "refractive_index_at_589_nm_by_polarisation": {"along a": 1.82, "along b": 1.84, "along c": 1.85}, "birefringence_at_long_wavelengths": 0.027, "birefringence_at_589_nm": 0.031, "abbe_number": 33, "onset_of_direct_absorption_at_1_per_μm_eV": 5.3, "onset_above_band_gap_eV": 0.22, "onset_of_direct_absorption_at_10_per_μm_eV": 5.69, "direct_absorption_at_589_nm_per_μm": 0, "efficiency_of_an_ideal_solar_cell_0.5_μm_thick_by_direct_absorption_percent": 0.0}, "structure": {"cell": {"a": 4.389, "b": 7.396, "c": 15.373}, "sites": [["Rb", "2a", 0, 0, 0], ["Ca", "4j", 0.5, 0, 0.3149], ["Br", "2d", 0.5, 0, 0.5], ["Br", "8l", 0, 0.2623, 0.3453]], "relaxed_in": "r²SCAN+rVV10", "starting_structure": "a calculated one from the Alexandria database"}, "ground_state": {"method": "r²SCAN+rVV10", "program": "dft", "energy_above_hull_meV_per_atom": 32, "magnetic_order": "none"}, "notes_on_the_results": {"notes": ["Every transition is moved up by 0.60 eV, which makes the least direct gap 5.08 eV, as in HSE06. That is also its band gap.", "The transition across r²SCAN+rVV10's least direct gap, at Γ, is allowed: its Kane energy 2|p|²/m is 1.02 eV, as a mean over polarisations (3.0 along a, 0.00 along b and 0.00 along c).", "Some polarisation reaches 1 per μm at 5.14 eV, and at 5.47 eV all of them do, a spread of 0.33 eV. By axis, it is first reached at 5.14 eV along a, 5.47 eV along b and 5.42 eV along c.", "Up to 12 eV, the mean ε₂, smoothed by 0.1 eV, has a peak of 5.7 at 7.8 eV.", "Spin–orbit coupling, which is left out, narrows the band gap by 0.09 eV, and may move the onsets by as much."]}, "run_times": {"this_property": ["HSE06 single point with band energies (8 atoms, 36 k-points, bands at 4 k-points): 6 s on 16 vCPUs (AMD EPYC).", "r²SCAN+rVV10 single point with independent-particle optics (8 atoms, 64 k-points, 32-point k-mesh for the optics, 86 bands, k·p interpolation between the k-points): 67 s on 4 vCPUs (Intel Xeon).", "r²SCAN+rVV10 single point with independent-particle optics (8 atoms, 64 k-points, 1 k-point for the optics, 32 empty bands): 34 s on 4 vCPUs (Intel Xeon).", "Together these used 8.3 vCPU-minutes."]}}